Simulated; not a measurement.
{"formula": "Ni3Ga", "space_group": "P6_3/mmc", "property": "Bader charges", "method": {"name": "r²SCAN, with Bader's analysis of the density", "program": "our DFT code", "known_error": "In our tests on over 100 crystals, our DFT code's and VASP's mean charges of an element differed by 0.01 e in the median, and by about 0.3 e at most, in perchlorates, where our DFT code's match a calculation with all the electrons."}, "notes": ["A Bader charge is not an oxidation state: in a salt it's usually smaller, and in an alloy it also counts how the atoms share the space.", "Our own script averages the atoms' charges, and gives any maximum of the density on a bond between two like atoms of a non-metal or metalloid to those atoms.", "Electrons between the atoms, as in an electride, count as an atom's unless the density has a maximum there."], "caution": "The crystal's structure or ground state is in some doubt; see the notes after the results.", "values": {"mean_charges_e": {"Ni": -0.14, "Ga": 0.42}, "mean_basin_volumes_Å3": {"Ni": 11.1, "Ga": 11.1}}, "structure": {"cell": {"a": 5.038, "c": 4.038}, "sites": [["Ni", "6h", 0.8358, 0.6716, 0.25], ["Ga", "2c", "1/3", "2/3", 0.25]], "relaxed_in": "r²SCAN", "starting_structure": "a calculated one from the Open Quantum Materials Database"}, "ground_state": {"method": "r²SCAN", "program": "our DFT code", "energy_above_hull_meV_per_atom": 14, "magnetic_order": "antiferromagnetic", "kind_of_order_is_decided_in_this_method": false}, "notes_on_the_results": {"notes": ["The remaining notes are on the crystal's structure and ground state.", "The crystal lies 14 meV per atom above another structure of this formula, one from the Materials Project in space group Pm-3m.", "The magnetic order is undecided, since the lowest states are too close to rank with confidence. DFT often gives a metal weak moments that the real one lacks, so this one's may not be real.", "In its magnetic order, a distortion strains the crystal by up to 0.3%, which is averaged out in the structure that is given."]}, "run_times": {"this_property": ["Our DFT code, r²SCAN single point with Bader charges (16 atoms, 600 k-points, spin-polarised): 47 s on 16 vCPUs (AMD EPYC)."]}}